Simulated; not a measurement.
{"formula": "LaNbO4", "space_group": "I4_1/a", "property": "relaxed structure and ground state", "method": {"name": "RPBE", "program": "dft", "in_general": "The crystal is relaxed with density functional theory in a plane-wave PAW code, using RPBE, a GGA functional, with spin. DFT starts from a learned potential's guess (PET-MAD or PET-OMat) where that lies near the starting structure, and from the starting structure too where the guess goes far. A few collinear magnetic orders are tried wherever a moment survives, and the relaxation keeps the starting symmetry unless such an order lowers it. All this is at 0 K, for perfectly ordered crystals, without zero-point energy, spin–orbit coupling, a Hubbard U or long-range dispersion forces."}, "structure": {"origin_choice": 2, "cell": {"a": 5.478, "c": 11.923}, "sites": [["La", "4a", 0, 0.25, 0.125], ["Nb", "4b", 0, 0.25, 0.625], ["O", "16f", 0.1539, 0.0026, 0.7084]], "relaxed_in": "RPBE", "starting_structure": "a measured one from the Crystallography Open Database", "before_relaxation": {"space_group": "C2/c", "cell": {"a": 7.358, "b": 11.542, "c": 5.216, "beta": 130.93}, "sites": [["La", "4e", 0, 0.1294, 0.25], ["Nb", "4e", 0, 0.6037, 0.25], ["O", "8f", 0.1442, 0.2964, 0.6553], ["O", "8f", 0.2359, 0.4661, 0.1838]]}}, "values": {"volume_Å3_per_atom": 14.91, "density_g_per_cm3": 5.49, "formation_energy_eV_per_atom": -3.007, "band_gap_eV": 4.13, "least_direct_gap_eV": 4.21, "magnetic_order": "none"}, "measured": ["The calculation began from the structure of COD 1525401 (Physica Status Solidi, Sectio A: Applied Research 50, 695, 1978)."], "notes_on_the_results": {"notes": ["Relaxed LaNbO₄: space group I4_1/a, 12 atoms in the primitive cell, 14.91 Å³ per atom, 5.49 g/cm³", "The crystal began in space group C2/c with 12 atoms in the primitive cell, and ended within 0.03 Å of this higher symmetry.", "Neighbours: La has 8 O (4 at 2.55 and 4 at 2.56 Å) [LaO₈ triangular dodecahedron]. Nb has 4 O at 1.88 Å [NbO₄ tetrahedron, angles 106 to 116°]. O has 1 Nb at 1.88 Å and 2 La at 2.55 and 2.56 Å. The shortest La–Nb distance is 3.87 Å.", "Formation energy: −3.007 eV per atom, from double hcp La (space group P6_3/mmc), bcc Nb (space group Im-3m) and O₂ molecules.", "Magnetism: no moments survive from a start with parallel spins.", "Band gap (RPBE): 4.13 eV, indirect, from a point near k = (0, 0, 0.5) to a point near k = (0.39, 0.5, 0). The least direct gap is 4.21 eV, at a point near k = (0, 0, 0.83). Here k is in the reciprocal axes of the conventional cell."]}, "run_times": {"this_calculation": ["RPBE single point (12 atoms, 60 k-points, spin-polarised): 7 s on 4 vCPUs (Intel Xeon).", "RPBE relaxation, 2 runs (12 atoms, 60 k-points): 8 s (3 steps) and 14 s (9 steps) on 4 vCPUs (Intel Xeon).", "RPBE relaxation (12 atoms, 200 k-points, 2 steps): 4 s on 16 vCPUs (AMD EPYC).", "RPBE single point with band energies, 3 runs (12 atoms, 60 k-points): from 5 s (bands at 9 k-points) to 9 s (bands at 95 k-points) on 4 vCPUs, summing to 22 s.", "Together these used 4.5 vCPU-minutes."]}}